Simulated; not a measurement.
{"formula": "NaAgSnCl6", "space_group": "P-31c", "property": "orbital make-up of the electronic states", "method": {"name": "r²SCAN+rVV10, with Löwdin's projections of the states", "program": "our DFT code", "known_error": "In our tests on 61 crystals, our DFT code and VASP agreed within 0.05 eV on a centre and 1 point on a share nine times in ten, but another choice of orbitals often changes a share by 10 to 60% of itself, and typically moves a centre by 0.1 eV, or by 0.3 for an early metal's d and 0.7 for a metal's p."}, "notes": ["Our DFT code projects the states on free atoms' orbitals, made orthogonal by Löwdin's method, and our own script averages over energy, so counts and shares are approximate.", "A shell's centre is the mean energy of the middle 80% of its filled states, over all its element's atoms, and its marks are the means around their 10% and 90% points. Its count includes its share of the bonds, so a formally empty shell has one too.", "Energies are from the valence-band top, and states are counted down to −12 eV, or −17 for Sn 5s, Sn 5p and Cl 3p. A shell may have gaps between its marks, so its centre is a mean and needn't be a level. Weight in a distant band can pull a mark far out, and the centre too.", "The shares of the highest filled and the lowest empty state are means over any states that are degenerate with them. Those within 0.3 eV can differ, since a flatter band nearby can outweigh that state.", "The rest of the states lies in shells that aren't named, such as most elements' outer s, or in no orbital, as between the atoms. Most metals' empty p shells aren't projected on, so their neighbours' counts and shares take in part of that weight.", "These states are calculated without spin–orbit coupling, which would split Sn 5p.", "The remaining notes are on the crystal's structure and ground state.", "r²SCAN+rVV10 puts Cu's and Ag's filled d levels too high, so such a compound's gap is typically 1 to 2 eV too narrow, and can close."], "structure": {"cell": {"a": 6.631, "c": 11.56}, "sites": [["Na", "2c", "1/3", "2/3", 0.25], ["Ag", "2b", 0, 0, 0], ["Sn", "2d", "2/3", "1/3", 0.25], ["Cl", "12i", 0.0318, 0.3626, 0.6271]], "relaxed_in": "r²SCAN+rVV10", "starting_structure": "a calculated one from the Alexandria database"}, "values": {"filled_shells": {"Ag 4d": {"electrons_per_atom": 9.9, "centre_eV": -1.5, "lower_mark_eV": -3.0, "upper_mark_eV": -0.3}, "Sn 5s": {"electrons_per_atom": 1.1, "centre_eV": -8.43, "lower_mark_eV": -15.4, "upper_mark_eV": -6.1}, "Sn 5p": {"electrons_per_atom": 1.8, "centre_eV": null, "lower_mark_eV": null, "upper_mark_eV": -3.2}, "Cl 3p": {"electrons_per_atom": 5.5, "centre_eV": -2.26, "lower_mark_eV": -4.3, "upper_mark_eV": -0.8}}, "shares_within_0.3_eV_of_the_valence_band_top_percent": {"Ag 4d": 51, "Cl 3p": 46, "Sn 5p": 1, "the rest": 2}, "shares_within_0.3_eV_of_the_conduction_band_bottom_percent": {"Cl 3p": 38, "Sn 5s": 35, "the rest": 27}, "shares_of_the_highest_filled_state_percent": {"Ag 4d": 51, "Cl 3p": 48, "the rest": 1}, "shares_of_the_lowest_empty_state_percent": {"Sn 5s": 33, "Cl 3p": 32, "the rest": 34}}, "ground_state": {"method": "r²SCAN+rVV10", "program": "our DFT code", "energy_above_hull_meV_per_atom": 15, "magnetic_order": "none"}, "notes_on_the_results": {"notes": ["Part of Sn 5p lies far down, among the s bands, which pull its lower mark down to −14.7 eV, and can pull its centre too, which comes out at −7.64 eV, so neither is given as a value."]}, "run_times": {"this_property": ["Our DFT code, r²SCAN+rVV10 single point with density of states (18 atoms, 75 k-points, 500-point k-mesh for the density of states): 33 s on 16 vCPUs (Intel Xeon)."]}}